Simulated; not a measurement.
{"formula": "KFeScS3", "space_group": "P2_1/m", "property": "band gap", "method": {"name": "HSE06, without phonons or spin–orbit coupling", "program": "dft", "known_error": "In our tests on 44 magnetic insulators of 3d metals, HSE06 missed the measured gap, mostly an edge of absorption, by 0.7 eV on average, and was usually too wide."}, "notes": ["Whether the gap is direct is judged in the zone of the magnetic cell, which is 4 times as large as the crystal's primitive cell and folds its bands.", "HSE06 can open a false gap in a magnetic chalcogenide, pnictide or intermetallic compound of V, Cr, Fe, Co or Ni that is really a metal, or make a real gap far too wide: in one of our tests three times the measured one.", "The remaining notes are on the crystal's structure and ground state.", "r²SCAN's large moments can open a gap in a chalcogenide or pnictide of Fe, Co or Ni that is really a metal, as FeSe is, though a real gap may also be over twice as wide.", "r²SCAN can choose the wrong magnetic order, or give one to a crystal that really has none.", "r²SCAN puts the magnetic metals Cr, Fe and Co too low in energy beside many of their compounds, so this crystal's energy above the hull may be too high."], "caution": "Some of these results are doubtful; see the notes after them.", "structure": {"cell": {"a": 8.576, "b": 3.778, "c": 9.13, "beta": 109.43}, "sites": [["K", "2e", 0.2074, 0.25, 0.2315], ["Fe", "2e", 0.0755, 0.25, 0.5951], ["Sc", "2e", 0.6632, 0.25, 0.1397], ["S", "2e", 0.1239, 0.25, 0.8557], ["S", "2e", 0.5353, 0.25, 0.847], ["S", "2e", 0.7923, 0.25, 0.4592]], "relaxed_in": "r²SCAN", "starting_structure": "a calculated one from the Open Quantum Materials Database"}, "values": {"band_gap_eV": 1.72, "gap_type": "direct", "least_direct_gap_eV": 1.72}, "ground_state": {"method": "r²SCAN", "program": "dft", "energy_above_hull_meV_per_atom": 11, "band_gap_eV": 0.17, "magnetic_order": "antiferromagnetic"}, "notes_on_the_results": {"notes": ["HSE06's state is the lower of two that were found with the d or f orbitals filled differently, by 17 meV per atom.", "The remaining notes are on the crystal's structure and ground state.", "In its magnetic order, a distortion strains the crystal by up to 0.6% and shifts atoms by up to 0.08 Å, which is averaged out in the structure that is given."]}, "run_times": {"this_property": ["HSE06 single point with band energies, 2 runs (48 atoms, 6 k-points, bands at 6 k-points, spin-polarised): 2.2 to 3.3 min each on 32 vCPUs (Intel Xeon).", "PBEsol+U single point, 2 runs (48 atoms, 4 k-points, spin-polarised): 35 to 68 s each on 4 vCPUs (Intel Xeon).", "PBEsol+U search for the lowest filling of the orbitals (48 atoms, 4 k-points, spin-polarised, light settings): 6.8 min on 16 vCPUs (Intel Xeon).", "Together these used 4.9 vCPU-hours."]}}